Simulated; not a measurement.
{"formula": "Ba2In6Sn", "space_group": "P-3m1", "property": "Mössbauer parameters", "of": {"nucleus": "119Sn"}, "method": {"name": "r²SCAN", "program": "dft", "known_error": "In our tests its isomer shifts missed 27 measured ones by 0.12 mm/s on average, and its splittings were typically a quarter off, and too large for tin(II)."}, "notes": ["The parameters are for atoms at rest. Velocities are for the γ ray of 23.87 keV. The splitting has the sign of eQVzz, for the excited level's tabulated quadrupole moment Q of −132 mb (Stone, IAEA, INDC(NDS)-0833, 2021).", "The isomer shift is against CaSnO₃ or SnO₂, from the density at the nucleus by a straight line that is fitted to the measured shifts of 27 sites. How well it ranks similar crystals hasn't been tested.", "Spin–orbit coupling is left out, which can move the gradients at and beside In and Sn. In our tests it moved some heavy elements' by next to nothing, and Bi's in Bi₂Se₃ by over half."], "values": {"sites": {"Sn": {"isomer_shift_mm_per_s": 2.19, "quadrupole_splitting_mm_per_s": 0.17, "Vzz_1e21_V_per_m2": -2.06, "asymmetry": 0, "Vzz_axis": "along c"}}}, "structure": {"cell": {"a": 6.853, "c": 6.687}, "sites": [["Ba", "2d", "1/3", "2/3", 0.1435], ["In", "6i", 0.1786, 0.8214, 0.661], ["Sn", "1a", 0, 0, 0]], "relaxed_in": "r²SCAN", "starting_structure": "a calculated one from the Alexandria database"}, "ground_state": {"method": "r²SCAN", "program": "dft", "energy_above_hull_meV_per_atom": 73, "magnetic_order": "none"}, "notes_on_the_results": {"notes": ["By Löwdin's projections, Sn's valence shell holds 1.36 s and 2.57 p electrons, of which the p orbital along the axis of Vzz holds 0.85 electrons, and the two across it 0.86 each on average. These counts move charge from anions to cations, so they compare only between sites with like neighbours, and to about 0.03 electron. In our tests an imbalance of under 0.2 electron followed the gradient poorly. In a few test crystals an s electron was worth about +3.6 mm/s of shift, and a p electron −0.4."]}, "run_times": {"this_property": ["r²SCAN single point with electric field gradients, 2 runs (9 atoms): 16 s (1,440 k-points) and 16 s (900 k-points) on 16 vCPUs (AMD EPYC).", "r²SCAN single point (9 atoms, 486 k-points): 30 s on 4 vCPUs (AMD EPYC).", "Together these used 11 vCPU-minutes."]}}